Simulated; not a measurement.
{"formula": "LaBiMn2O6", "space_group": "Pmc2_1", "property": "band gap", "method": {"name": "HSE06, without phonons or spin–orbit coupling, but for the values that name the coupling", "program": "dft", "known_error": "In our tests on 44 magnetic insulators of 3d metals, HSE06 missed the measured gap, mostly an edge of absorption, by 0.7 eV on average, and was usually too wide."}, "notes": ["The least direct gap is taken within one spin.", "HSE06's band edges were sought on its k-mesh, at points where the ground state's bands lie at or near their edges, and where its own levels pointed to a narrower gap. So a place that symmetry doesn't fix is usually taken from those bands, and is only rough.", "HSE06 can hold up moments and open a false gap in a compound that is really a metal, as many with one d electron or a mixed valence are.", "That is with the moments along c, and is only an estimate, since a magnet's band edges may be other states in the two methods.", "Coordinates of k are in the reciprocal axes of the conventional cell.", "The remaining notes are on the crystal's structure and ground state.", "r²SCAN+U can choose the wrong magnetic order, or give one to a crystal that really has none."], "structure": {"cell": {"a": 7.655, "b": 5.497, "c": 5.834}, "sites": [["La", "2a", 0, 0.2396, 0], ["Bi", "2b", 0.5, 0.2589, 0.1255], ["Mn", "4c", 0.2519, 0.249, 0.5573], ["O", "2a", 0, 0.3286, 0.5736], ["O", "2b", 0.5, 0.1553, 0.5265], ["O", "4c", 0.2095, 0.0315, 0.2444], ["O", "4c", 0.2937, 0.4675, 0.8707]], "relaxed_in": "r²SCAN+U (U = 1.7 eV on Mn)", "starting_structure": "a calculated one from the Alexandria database"}, "values": {"band_gap_eV": 1.45, "gap_type": "indirect", "valence_top_at": "near k = (0, 0.25, 0)", "conduction_bottom_at": "Γ", "least_direct_gap_eV": 1.5, "least_direct_gap_at": "Γ", "band_gap_with_spin_orbit_eV": 1.45, "sizes_of_the_largest_moments_within_atomic_spheres_μB": {"Mn": 3.35}}, "ground_state": {"method": "r²SCAN+U", "program": "dft", "energy_above_hull_meV_per_atom": 21, "band_gap_eV": 0.15, "band_gap_with_spin_orbit_eV": 0.15, "magnetic_order": "ferromagnetic"}, "notes_on_the_results": {"notes": ["At their nearest, the two edges' k-points lie 0.29 Å⁻¹ apart.", "Both edges belong to the majority spin.", "Spin–orbit coupling doesn't change the gap in r²SCAN+U on this structure, and so is taken not to change HSE06's.", "The coupling changes the ground state's gap by at most a third, and on average narrows its direct gaps by under a third of the least one, so the bands are taken not to be inverted by it.", "The remaining notes are on the crystal's structure and ground state.", "The gap depends on the magnetic order: on the k-points of the final runs in r²SCAN+U, an order with opposed spins at +9.6 meV per Mn has a gap about 1.1 eV wider than the given order's."]}, "run_times": {"this_property": ["HSE06 single point with band energies, 3 runs (20 atoms, 36 k-points, spin-polarised): from 64 s (bands at 5 k-points) to 73 s (bands at 8 k-points) on 16 vCPUs (AMD EPYC), summing to 3.5 min."]}}